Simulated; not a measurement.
{"formula": "ZnGa2S4", "space_group": "I-4", "property": "an insulator's gap by self-consistent GW, the same whatever the starting functional", "method": {"name": "QSGW, starting from the crystal as relaxed in r²SCAN", "program": "VASP 6.6.1; our DFT code", "as_run": ["QSGW, by VASP on top of our DFT code's G₀W₀, on the structure that r²SCAN relaxed in our DFT code, without spin–orbit coupling or phonons. Starting from HSE06, the levels and orbitals are iterated in both G and the screening."], "by_quantity": ["band gap, least direct gap: QSGW"], "in_general": "Quasiparticle self-consistent GW iterates the levels and orbitals until they reproduce themselves, so it doesn't depend on the starting functional. Its screening lacks the attraction between electrons and holes and is too weak, so its gaps were 0.55 eV wider than measured ones on average over 154 crystals (Großmann and colleagues, 2025). Spin–orbit coupling and phonons, which both narrow gaps, are left out. Our DFT code calculates the first step and VASP the further cycles. Our own scripts extrapolate the first step in plane waves and k-points, add the cycles' change, corrected for their coarse mesh, and interpolate onto denser bands."}, "notes": ["QSGW, by VASP on top of our DFT code's G₀W₀, on the structure that r²SCAN relaxed in our DFT code, without spin–orbit coupling or phonons. Starting from HSE06, the levels and orbitals are iterated in both G and the screening."], "values": {"band_gap_by_QSGW_in_eV": 4.51, "least_direct_gap_by_QSGW_in_eV": 4.51}, "structure": {"cell": {"a": 5.311, "c": 10.399}, "sites": [["Zn", "2a", 0, 0, 0], ["Ga", "2b", 0, 0, 0.5], ["Ga", "2c", 0, 0.5, 0.25], ["S", "8g", 0.241, 0.2503, 0.6301]], "relaxed_in": "r²SCAN", "starting_structure": "a calculated one from the Materials Project"}, "notes_on_the_results": {"notes": ["Band gap by QSGW: 4.51 eV, direct, at Γ. Other k-points, in another valley or along a flat band, lie so near an edge in energy that whether the gap is direct is too close to tell. Taken at face value, the valence band is 0.04 eV lower at a point near k = (0.17, 0, 0.33) than at Γ. Here k is in the reciprocal axes of the conventional cell.", "Between the two edge states HSE06 gives a gap of 3.55 eV, one step of GW from it gives 4.21 and QSGW gives 4.51."], "on_the_method": {"caveats": ["The numerical error is about ±0.09 eV, its largest part from the first step's extrapolations."], "uncertainty_of_the_calculation": {"band gap": "0.09 eV"}}}, "run_times": {"this_calculation": ["Our DFT code, G₀W₀@HSE06 quasiparticle energies with their ground state, 2 runs (7 atoms, 364 bands, 100 eV screening cutoff): 20 s (16 k-points) and 39 s (32 k-points) on 4 vCPUs (AMD EPYC).", "Our DFT code, G₀W₀@r²SCAN quasiparticle energies with their ground state, 4 runs (7 atoms, 4 k-points): from 5 s (364 bands, 100 eV screening cutoff) to 41 s (1,439 bands, 260 eV screening cutoff) on 4 vCPUs (AMD EPYC), summing to 75 s.", "Our DFT code, r²SCAN single point with band energies (7 atoms, 75 k-points, bands at 4 k-points): 5 s on 4 vCPUs (Intel Xeon 6975P-C)."]}}